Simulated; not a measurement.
{"formula": "Ca2NpTaN5", "space_group": "Cmc2_1", "property": "orbital make-up of the electronic states", "method": {"name": "r²SCAN, with Löwdin's projections of the states", "program": "our DFT code", "known_error": "In our tests on 61 crystals, our DFT code and VASP agreed within 0.05 eV on a centre and 1 point on a share nine times in ten, but another choice of orbitals often changes a share by 10 to 60% of itself, and typically moves a centre by 0.1 eV, or by 0.3 for an early metal's d and 0.7 for a metal's p."}, "notes": ["Our DFT code projects the states on free atoms' orbitals, made orthogonal by Löwdin's method, and our own script averages over energy, so counts and shares are approximate.", "A shell's centre is the mean energy of the middle 80% of its filled states, over all its element's atoms, and its marks are the means around their 10% and 90% points. Its count includes its share of the bonds, so a formally empty shell has one too.", "What a shell has below the lowest energy that is counted, as in the 2s bands of N, O and F, is left out, so its count can be short.", "Energies are from the valence-band top, and states are counted down to −12 eV. A shell may have gaps between its marks, so its centre is a mean and needn't be a level. Weight in a distant band can pull a mark far out, and the centre too.", "In reality the 5f states of Np are much changed by spin–orbit coupling and by correlation, which are left out, so their figures are only a rough guide.", "The shares of the highest filled and the lowest empty state are means over any states that are degenerate with them. Those within 0.3 eV can differ, since a flatter band nearby can outweigh that state.", "The rest of the states lies in shells that aren't named, such as most elements' outer s, or in no orbital, as between the atoms. Most metals' empty p shells aren't projected on, so their neighbours' counts and shares take in part of that weight.", "The empty d shell of Ca is projected on for the shares, and not for the counts.", "The d shells of Ca and Np are wide enough to take in part of the neighbours' states, so their weight in the filled states can be too high.", "These states are calculated without spin–orbit coupling, which would split Ta 5d.", "The remaining notes are on the crystal's structure and ground state.", "A partly filled 5f shell has several states in r²SCAN, and a calculation can end in one that is up to 0.1 eV per atom above the lowest, with another gap and another ranking of the magnetic orders.", "The ground state's moments on neptunium are the spins alone, without the orbital moments that spin–orbit coupling brings. The real moments on neptunium, and their order, may be quite different, or they may vanish.", "r²SCAN puts the filled 5f levels of neptunium too high and the empty ones too low, so the real gap may be much wider than r²SCAN's.", "With spin–orbit coupling a gap in r²SCAN is usually too narrow, so it needn't be nearer the real one than the gap without.", "r²SCAN can choose the wrong magnetic order, or give one to a crystal that really has none."], "caution": "The crystal's structure or ground state is in some doubt; see the notes after the results.", "structure": {"cell": {"a": 3.45, "b": 13.41, "c": 11.273}, "sites": [["Ca", "4a", 0, 0.082, 0], ["Ca", "4a", 0, 0.1466, 0.3703], ["Np", "4a", 0, 0.2246, 0.6404], ["Ta", "4a", 0, 0.4758, 0.2249], ["N", "4a", 0, 0.0599, 0.6446], ["N", "4a", 0, 0.2672, 0.0209], ["N", "4a", 0, 0.3004, 0.2498], ["N", "4a", 0, 0.383, 0.6692], ["N", "4a", 0, 0.4962, 0.8874]], "relaxed_in": "r²SCAN", "starting_structure": "a calculated one from the Alexandria database"}, "values": {"filled_shells": {"Np 6d": {"electrons_per_atom": 2.0, "centre_eV": -3.05, "lower_mark_eV": -5.5, "upper_mark_eV": -1.2}, "Np 5f": {"electrons_per_atom": 3.8, "centre_eV": -1.09, "lower_mark_eV": -2.8, "upper_mark_eV": 0.0}, "Ta 5d": {"electrons_per_atom": 2.8, "centre_eV": -3.15, "lower_mark_eV": -4.4, "upper_mark_eV": -1.4}, "N 2p": {"electrons_per_atom": 4.1, "centre_eV": -2.09, "lower_mark_eV": -4.1, "upper_mark_eV": -0.6}}, "shares_within_0.3_eV_of_the_valence_band_top_percent": {"Np 5f": 76, "N 2p": 20, "Ca 3d": 2, "the rest": 2}, "shares_within_0.3_eV_of_the_conduction_band_bottom_percent": {"Np 5f": 81, "N 2p": 7, "Ta 5d": 5, "Ca 3d": 3, "Np 6d": 2, "the rest": 2}, "shares_of_the_highest_filled_state_percent": {"Np 5f": 87, "N 2p": 10, "Ca 3d": 1, "the rest": 1}, "shares_of_the_lowest_empty_state_percent": {"Np 5f": 78, "Ta 5d": 8, "N 2p": 6, "Ca 3d": 4, "Np 6d": 1, "the rest": 3}}, "ground_state": {"method": "r²SCAN", "program": "our DFT code", "energy_above_hull_meV_per_atom": 58, "magnetic_order": "antiferromagnetic"}, "notes_on_the_results": {"notes": ["The remaining notes are on the crystal's structure and ground state.", "The ground state's band edges weren't searched for again with spin–orbit coupling, so its gap with that may be too wide."]}, "run_times": {"this_property": ["Our DFT code, r²SCAN single point with density of states, 2 runs (36 atoms, 48 k-points, 405-point k-mesh for the density of states, spin-polarised): 5.8 to 6.9 min each on 16 vCPUs (Intel Xeon).", "Of these, the runs added for the analysis of the shells (methods run: r²SCAN) used 1.8 vCPU-hours.", "Of these, the runs added for the analysis of the band edges (methods run: r²SCAN) used 92 vCPU-minutes.", "A calculation may also rest on runs that weren't added for it."]}}